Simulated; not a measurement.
{"formula": "InSnBi2", "space_group": "Fm-3m", "property": "orbital make-up of the electronic states", "method": {"name": "r²SCAN+rVV10, with Löwdin's projections of the states", "program": "our DFT code", "known_error": "In our tests on 61 crystals, our DFT code and VASP agreed within 0.05 eV on a centre and 1 point on a share nine times in ten, but another choice of orbitals often changes a share by 10 to 60% of itself, and typically moves a centre by 0.1 eV, or by 0.3 for an early metal's d and 0.7 for a metal's p."}, "notes": ["Our DFT code projects the states on free atoms' orbitals, made orthogonal by Löwdin's method, and our own script averages over energy, so counts and shares are approximate.", "A shell's centre is the mean energy of the middle 80% of its filled states, over all its element's atoms, and its marks are the means around their 10% and 90% points. Its count includes its share of the bonds, so a formally empty shell has one too.", "Energies are from the Fermi level, and states are counted down to −17 eV. A shell may have gaps between its marks, so its centre is a mean and needn't be a level. Weight in a distant band can pull a mark far out, and the centre too.", "Densities of states are of both spins, and are converged to about 5%, except beside narrow peaks and in dips. Those at the Fermi level are averaged over about 0.1 eV, so beside a steep edge they take in its tail.", "The rest of the states lies in shells that aren't named, such as most elements' outer s, or in no orbital, as between the atoms.", "These states are calculated without spin–orbit coupling, which would split Bi 6p, In 5p and Sn 5p."], "values": {"filled_shells": {"In 5s": {"electrons_per_atom": 1.5, "centre_eV": -4.54, "lower_mark_eV": -7.4, "upper_mark_eV": -1.0}, "In 5p": {"electrons_per_atom": 1.6, "centre_eV": null, "lower_mark_eV": null, "upper_mark_eV": -0.5}, "Sn 5s": {"electrons_per_atom": 1.8, "centre_eV": -6.44, "lower_mark_eV": -9.0, "upper_mark_eV": -1.7}, "Sn 5p": {"electrons_per_atom": 2.2, "centre_eV": -3.13, "lower_mark_eV": null, "upper_mark_eV": -0.5}, "Bi 6s": {"electrons_per_atom": 1.8, "centre_eV": -10.79, "lower_mark_eV": -12.3, "upper_mark_eV": -5.0}, "Bi 6p": {"electrons_per_atom": 3.0, "centre_eV": -2.85, "lower_mark_eV": -6.9, "upper_mark_eV": -0.5}}, "states_at_the_fermi_level_per_eV_per_atom": 0.63, "mean_states_per_eV_per_atom_in_ranges_from_the_fermi_level": {"−1.5 to 0 eV": 0.55, "−0.3 to 0 eV": 0.57, "0 to 0.3 eV": 0.55, "0 to 1.5 eV": 0.58}, "shares_at_the_fermi_level_percent": {"Bi 6p": 53, "Sn 5p": 18, "In 5p": 15, "In 5s": 6, "Sn 5s": 3, "Bi 6s": 2, "the rest": 3}, "states_at_the_fermi_level_per_eV_per_atom_of_its_element": {"In 5s": 0.16, "In 5p": 0.38, "Sn 5s": 0.073, "Sn 5p": 0.46, "Bi 6s": 0.029, "Bi 6p": 0.67}}, "structure": {"cell": {"a": 7.712}, "sites": [["In", "4a", 0, 0, 0], ["Sn", "4b", 0.5, 0.5, 0.5], ["Bi", "8c", 0.25, 0.25, 0.25]], "relaxed_in": "r²SCAN+rVV10", "starting_structure": "a calculated one from the Alexandria database"}, "ground_state": {"method": "r²SCAN+rVV10", "program": "our DFT code", "energy_above_hull_meV_per_atom": 164, "magnetic_order": "none"}, "notes_on_the_results": {"notes": ["Part of In 5p lies far down, among the s bands, which pull its lower mark down to −11.8 eV, and can pull its centre too, which comes out at −4.39 eV, so neither is given as a value.", "Part of Sn 5p lies far down, among the s bands, which pull its lower mark down to −9.7 eV, so that isn't given as a value.", "Within 1.5 eV of the Fermi level the density of states, per eV and atom and averaged over about 0.1 eV, is highest (0.63) at +0.75 eV. Within 1.5 eV of the Fermi level it is lowest (0.45) at −0.95 eV."]}, "run_times": {"this_property": ["Our DFT code, r²SCAN+rVV10 single point with density of states (4 atoms, 8×8×8 k-mesh, 15×15×15 k-mesh for the density of states): 11 s on 4 vCPUs (AMD EPYC)."]}}